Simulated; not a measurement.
{"formula": "CsMg2Zn2P3", "space_group": "P-4m2", "property": "Bader charges", "method": {"name": "r²SCAN, with Bader's analysis of the density", "program": "our DFT code", "known_error": "In our tests on over 100 crystals, our DFT code's and VASP's mean charges of an element differed by 0.01 e in the median, and by about 0.3 e at most, in perchlorates, where our DFT code's match a calculation with all the electrons."}, "notes": ["Sites are numbered by element in the order of the structure's list, and are given only where an element's atoms differ by 0.05 e or more.", "A Bader charge is not an oxidation state: in a salt it's usually smaller, and in an alloy it also counts how the atoms share the space.", "Our own script averages the atoms' charges, and gives any maximum of the density on a bond between two like atoms of a non-metal or metalloid to those atoms.", "The remaining notes are on the crystal's structure and ground state.", "The gap in r²SCAN is typically 20 to 30% too narrow, by our tests."], "structure": {"cell": {"a": 4.195, "c": 10.509}, "sites": [["Cs", "1a", 0, 0, 0], ["Mg", "2g", 0, 0.5, 0.3537], ["Zn", "2g", 0, 0.5, 0.6595], ["P", "1d", 0, 0, 0.5], ["P", "2f", 0.5, 0.5, 0.2254]], "relaxed_in": "r²SCAN", "starting_structure": "a calculated one from the Open Quantum Materials Database"}, "values": {"mean_charges_e": {"Cs": 0.79, "Mg": 1.63, "Zn": 0.49, "P": -1.68}, "charges_of_unlike_sites_e": {"P1": -1.85, "P2": -1.59}, "mean_basin_volumes_Å3": {"Cs": 37.3, "Mg": 6.1, "Zn": 16.2, "P": 34.4}}, "ground_state": {"method": "r²SCAN", "program": "our DFT code", "energy_above_hull_meV_per_atom": 6, "magnetic_order": "none"}, "notes_on_the_results": {"notes": ["The remaining notes are on the crystal's structure and ground state.", "The crystal lies 6 meV per atom above another structure of this formula, one from OQMD in space group Pmmm."]}, "run_times": {"this_property": ["Our DFT code, r²SCAN single point with Bader charges (8 atoms, 196 k-points): 19 s on 4 vCPUs (Intel Xeon)."]}}